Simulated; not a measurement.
{"formula": "La4MgCo", "space_group": "C2/c", "property": "plasma frequency and Fermi velocity", "method": {"name": "r²SCAN", "program": "The DFT code and BoltzTraP2 26.3.1", "known_error": "In our tests on 28 metals, its plasma frequencies missed the measured ones by 13% in the median and were mostly too high, most of all in the magnets Fe and FeSn, at 1.7 and 2.6 times the measured."}, "notes": ["BoltzTraP2 interpolated the bands from 3807 irreducible k-points. The sums over the Fermi surface are at 300 K, without spin–orbit coupling. The plasma frequency is Drude's, unscreened. All electrons are taken to have one mean free path λ, which isn't calculated. Correlations that make electrons heavier are left out.", "These are the figures of the magnetic order that is given, and can change much with that order.", "The remaining notes are on the crystal's structure and ground state.", "r²SCAN puts the magnetic metals Cr, Fe and Co too low in energy beside many of their compounds, so one that has been made can seem unstable, most of all where that element is among its competing phases.", "r²SCAN can give a metal moments that are too large, or that the real one lacks, and can choose the wrong order."], "caution": "The crystal's structure or ground state is in some doubt; see the notes after the results.", "values": {"plasma_frequency_eV": 2.1, "rms_fermi_velocity_1e5_m_per_s": 2.34, "resistivity_times_mean_free_path_1e-16_ohm_m2": 28.2, "lowest_plasma_frequency_eV": 1.79, "highest_plasma_frequency_eV": 2.47, "resistivity_times_mean_free_path_along_best_axis_1e-16_ohm_m2": 21.1, "resistivity_times_mean_free_path_along_worst_axis_1e-16_ohm_m2": 36.6, "spin_polarisation_of_current_percent": 3}, "structure": {"cell": {"a": 9.475, "b": 13.005, "c": 6.301, "beta": 107.42}, "sites": [["La", "8f", 0.1104, 0.1532, 0.0481], ["La", "8f", 0.2173, 0.4042, 0.3894], ["Mg", "4e", 0, 0.6186, 0.25], ["Co", "4e", 0, -0.0018, 0.25]], "relaxed_in": "r²SCAN", "starting_structure": "a calculated one from the Alexandria database"}, "ground_state": {"method": "r²SCAN", "program": "dft", "energy_above_hull_meV_per_atom": 60, "magnetic_order": "ferromagnetic"}, "notes_on_the_results": {"notes": ["The plasma frequency is 2.47 eV at 18° from [10−1], 1.99 at 6° from [101] and 1.79 along b, with a root mean square of 2.10.", "The resistivity times λ is 21.1 × 10⁻¹⁶ Ω m² at 12° from [10−1], 31.5 at 12° from [101] and 36.6 along b, with a harmonic mean of 28.2.", "The mean plasma frequency is 1.51 eV for the majority spin and 1.46 eV for the minority spin, which add in squares. In these sums the two spins have 0.51 and 0.44 states per eV and atom, with root-mean-square velocities of 2.30 and 2.39 × 10⁵ m/s. With one relaxation time, the current's spin polarisation is 3%, in favour of the majority spin.", "The remaining notes are on the crystal's structure and ground state.", "The crystal's relaxation moved far from the starting structure.", "Another structure of this formula, one from the Materials Project in space group F-43m, lies 41 meV per atom below the crystal."]}, "run_times": {"this_property": ["r²SCAN single point with band energies, 15 runs (12 atoms, 240 k-points, spin-polarised): from 89 s (bands at 320 k-points) to 4.6 min (bands at 635 k-points) on 16 vCPUs (Intel Xeon), summing to 44 min.", "BoltzTraP2, band interpolation and Boltzmann transport, 4 runs (12 atoms, 19 bands): from 6 s (63 irreducible k-points) to 11 s (1,256 irreducible k-points) on 4 vCPUs (AMD EPYC), summing to 29 s.", "BoltzTraP2, band interpolation and Boltzmann transport (12 atoms, 19 bands, 3,807 irreducible k-points): 40 s on 32 vCPUs (AMD EPYC).", "Together these used 12 vCPU-hours."]}}